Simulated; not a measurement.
{"formula": "Co5GaS8", "space_group": "F-43m", "property": "electric field gradients and quadrupole couplings", "method": {"name": "r²SCAN", "program": "dft", "known_error": "In our tests on 74 crystals, none a known magnet or with a U, 83 quadrupole couplings lay typically 10% from the measured ones, but small ones can be far off, and in four salts with nearly degenerate d orbitals Fe's Mössbauer splittings were mostly 1.6 to 3 times too large."}, "notes": ["The gradients are for atoms at rest. Vzz is the tensor's principal value of largest size. A coupling is the size of eQVzz/h, for the isotope's tabulated quadrupole moment Q (Stone, IAEA, INDC(NDS)-0833, 2021). A site's number counts its element's sites in the structure's order.", "The remaining notes are on the crystal's structure and ground state.", "r²SCAN's large moments can open a gap in a chalcogenide or pnictide of Fe, Co or Ni that is really a metal, as FeSe is, though a real gap may also be over twice as wide.", "r²SCAN can choose the wrong magnetic order, or give one to a crystal that really has none."], "caution": "The crystal's structure or ground state is in some doubt; see the notes after the results.", "structure": {"cell": {"a": 9.525}, "sites": [["Co", "4a", 0, 0, 0], ["Co", "16e", 0.6275, 0.6275, 0.6275], ["Ga", "4c", 0.25, 0.25, 0.25], ["S", "16e", 0.3887, 0.3887, 0.3887], ["S", "16e", 0.8626, 0.8626, 0.8626]], "relaxed_in": "r²SCAN", "starting_structure": "a calculated one from the Alexandria database"}, "values": {"sites": {"Co1": {"Vzz_1e21_V_per_m2": -2.65, "asymmetry": 0.0, "Vzz_axis": "along ⟨111⟩ (towards a neighbouring S)", "isotope": "59Co", "quadrupole_coupling_size_MHz": 26.9, "highest_NQR_line_MHz": 5.77}, "Co2": {"Vzz_1e21_V_per_m2": -2.86, "asymmetry": 0.09, "Vzz_axis": "along ⟨111⟩", "isotope": "59Co", "quadrupole_coupling_size_MHz": 29.1, "highest_NQR_line_MHz": 6.23}, "Ga": {"Vzz_1e21_V_per_m2": 0.36, "asymmetry": 0.0, "isotope": "69Ga", "quadrupole_coupling_size_MHz": 1.5, "highest_NQR_line_MHz": 0.75}, "S1": {"Vzz_1e21_V_per_m2": 6.28, "asymmetry": 0.11, "isotope": "33S", "quadrupole_coupling_size_MHz": 10.5, "highest_NQR_line_MHz": 5.28}, "S2": {"Vzz_1e21_V_per_m2": -0.7, "asymmetry": 0.2, "isotope": "33S", "quadrupole_coupling_size_MHz": 1.17, "highest_NQR_line_MHz": 0.588}}}, "ground_state": {"method": "r²SCAN", "program": "dft", "energy_above_hull_meV_per_atom": 20, "magnetic_order": "antiferromagnetic"}, "notes_on_the_results": {"notes": ["By Löwdin's projections, Co1's d orbitals hold 7.68 electrons, and dxy + dx²−y² − (dxz + dyz)/2 − dz² is −0.05, with z along the axis of Vzz; Co2's d orbitals hold 7.76 electrons, and dxy + dx²−y² − (dxz + dyz)/2 − dz² is −0.05, with z along the axis of Vzz. These counts move charge from anions to cations, so they compare only between sites with like neighbours, and to about 0.03 electron. A positive imbalance makes Vzz more positive, but uneven p orbitals, which aren't counted, often outweigh it.", "The structure's symmetry would allow no gradient at Co1, but the magnetic order, or a distortion too slight to be shown, breaks that symmetry.", "The gradients are those of the magnetic state, whose order, uneven filling of the orbitals or slight distortion can give a site a gradient or an asymmetry that the structure's symmetry forbids. Where it makes a site's atoms differ, the largest is given. Vzz runs from −2.86 to −2.74 at Co2, from +5.76 to +6.28 at S1 and from −0.70 to +0.36 at S2. An NQR line leaves out the hyperfine field of that order, which would split it.", "The remaining notes are on the crystal's structure and ground state.", "The Co ions lie on a symmetry axis and, by a rough count from the net moment, may have their d level partly filled. Uniform strains that split it led to no clearly lower state, but no run started from a Jahn–Teller distortion that alternates from ion to ion. So r²SCAN could have missed a gap that needs such a distortion, or an order of the orbitals or charges.", "In its magnetic order, a distortion strains the crystal by up to 0.6% and shifts atoms by up to 0.04 Å, which is averaged out in the structure that is given."]}, "run_times": {"this_property": ["r²SCAN single point with electric field gradients, 2 runs (28 atoms, spin-polarised): 73 s (108 k-points) and 80 s (256 k-points) on 16 vCPUs (AMD EPYC).", "r²SCAN single point (28 atoms, 256 k-points, spin-polarised): 95 s on 16 vCPUs (AMD EPYC).", "Together these used 66 vCPU-minutes."]}}